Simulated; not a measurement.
{"formula": "In2(HPO3)3", "space_group": "P6_3/m", "property": "Bader charges", "method": {"name": "r²SCAN, with Bader's analysis of the density", "program": "our DFT code", "known_error": "In our tests on over 100 crystals, our DFT code's and VASP's mean charges of an element differed by 0.01 e in the median, and by about 0.3 e at most, in perchlorates, where our DFT code's match a calculation with all the electrons."}, "notes": ["A Bader charge is not an oxidation state: in a salt it's usually smaller, and in an alloy it also counts how the atoms share the space.", "Our own script averages the atoms' charges, and gives any maximum of the density on a bond between two like atoms of a non-metal or metalloid to those atoms.", "The remaining notes are on the crystal's structure and ground state.", "The gap in r²SCAN is typically 20 to 30% too narrow, by our tests."], "values": {"mean_charges_e": {"In": 2.13, "H": -0.58, "P": 3.69, "O": -1.51}, "mean_basin_volumes_Å3": {"In": 11.6, "H": 11.3, "P": 3.7, "O": 17.1}}, "structure": {"cell": {"a": 8.318, "c": 7.731}, "sites": [["In", "4f", "1/3", "2/3", 0.0432], ["H", "6h", 0.0293, 0.1863, 0.25], ["P", "6h", 0.3483, 0.0404, 0.25], ["O", "6h", 0.1301, 0.5073, 0.25], ["O", "12i", 0.1508, 0.7292, 0.5844]], "relaxed_in": "r²SCAN", "starting_structure": "a measured one from the Crystallography Open Database"}, "ground_state": {"method": "r²SCAN", "program": "our DFT code", "energy_above_hull_meV_per_atom": 0, "magnetic_order": "none"}, "notes_on_the_results": {"notes": ["The basins leave out 4% of the cell, where the density is under 0.001 electrons per bohr³."]}, "run_times": {"this_property": ["Our DFT code, r²SCAN single point with Bader charges (34 atoms, 5×5×5 k-mesh): 14 s on 16 vCPUs (AMD EPYC)."]}}